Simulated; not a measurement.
{"formula": "Ca(IO3)2·H2O", "space_group": "P2_1/c", "property": "relaxed structure and formation energy", "method": {"name": "r²SCAN", "program": "our DFT code", "known_error": "On oxides and halides in our tests, it missed measured formation enthalpies by 0.07 eV per atom and volumes by 1% on average. Its competing phases and elements may have used any of our builds. Put on one zero, their energies agreed within 0.13 meV per atom in nine of ten, but about one magnetic run in fifty ended in another state."}, "notes": ["The values with spin–orbit coupling rest on a further run, with no atom moved. All the others leave it out. In our tests on six compounds, our DFT code and VASP differed by 0.01 eV per atom on average in the coupling's effect on the formation energy.", "The hull is built from a list of measured and predicted phases of these elements, in the same method. Most of those were relaxed by a learned potential and then loosely by DFT, which in a few left the potential's cell as it was.", "A label such as H1 counts that element's sites, in the structure's order.", "The formation energy is relative to fcc Ca, H₂ molecules, solid I₂ and O₂ molecules.", "Our list of phases has no other structure of this formula, so none was compared.", "The gap in r²SCAN is typically 20 to 30% too narrow, by our tests."], "structure": {"cell": {"a": 8.448, "b": 10.016, "c": 7.552, "beta": 95.05}, "sites": [["Ca", "4e", 0.2127, 0.007, 0.1657], ["H", "4e", 0.2167, 0.0816, 0.785], ["H", "4e", 0.3731, -0.0013, 0.8305], ["I", "4e", 0.0279, 0.6892, 0.0441], ["I", "4e", 0.4874, 0.685, 0.0527], ["O", "4e", 0.0056, 0.6003, 0.8323], ["O", "4e", 0.0206, 0.6407, 0.4592], ["O", "4e", 0.1705, 0.1707, 0.3917], ["O", "4e", 0.3033, 0.0658, 0.8762], ["O", "4e", 0.3382, 0.5624, 0.9775], ["O", "4e", 0.3516, 0.6871, 0.613], ["O", "4e", 0.4633, 0.1208, 0.2237]], "relaxed_in": "r²SCAN", "before_relaxation": {"source": "a measured one from the Crystallography Open Database", "space_group": "P2_1/c", "cell": {"a": 8.505, "b": 10.022, "c": 7.505, "beta": 95.31}, "sites": [["Ca", "4e", 0.2132, 0.0072, 0.1665], ["H", "4e", 0.216, 0.116, 0.762], ["H", "4e", 0.373, 0.004, 0.821], ["I", "4e", 0.0268, 0.6901, 0.0429], ["I", "4e", 0.4851, 0.686, 0.0527], ["O", "4e", 0.0099, 0.6014, 0.8305], ["O", "4e", 0.0209, 0.6402, 0.4573], ["O", "4e", 0.1708, 0.1705, 0.3982], ["O", "4e", 0.3016, 0.064, 0.8747], ["O", "4e", 0.3377, 0.5627, 0.98], ["O", "4e", 0.3523, 0.6868, 0.6158], ["O", "4e", 0.4595, 0.1231, 0.2247]]}}, "values": {"formation_energy_eV_per_atom": -1.099, "energy_above_hull_meV_per_atom": 3, "cohesive_energy_eV_per_atom": 3.53, "band_gap_eV": 4.15, "gap_is_direct": false, "least_direct_gap_eV": 4.19, "density_g_per_cm3": 4.26, "volume_Å3_per_atom": 13.26, "magnetic_order": "none", "formation_energy_with_spin_orbit_eV_per_atom": -1.088, "band_gap_with_spin_orbit_eV": 4.1, "least_direct_gap_with_spin_orbit_eV": 4.14, "dimensions_of_bonding": 3, "is_polar": false, "nearest_neighbours_Å": {"H–O": 0.97, "I–O": 1.8, "Ca–O": 2.32}, "neighbours": {"Ca": "8 O at 2.32 to 2.61 Å", "H1": "1 O at 0.97 Å, facing 1 O at 2.01 Å (O–H···O 160°)", "H2": "1 O at 0.98 Å, facing 1 O at 1.90 Å (O–H···O 169°)", "I1 and I2": "3 O at 1.80 to 1.83 Å [IO₃ trigonal pyramid]", "O1, O3, O5, O6 and O7": "1 I at 1.80 to 1.83 Å and 1 Ca at 2.32 to 2.59 Å", "O2": "1 I at 1.82 Å and 2 Ca at 2.50 and 2.61 Å", "O4": "2 H at 0.97 and 0.98 Å (108° apart) and 1 Ca at 2.45 Å"}, "lowest_mixture_of_other_formulas": [{"formula": "Ca(IO3)2", "space_group": "P2_1/c", "share_of_atoms": 0.625, "formation_energy_eV_per_atom": -1.118, "structure_is_from": "the Materials Project"}, {"formula": "Ca(IO3)2·6H2O", "space_group": "Fdd2", "share_of_atoms": 0.375, "formation_energy_eV_per_atom": -1.074, "structure_is_from": "the Materials Project"}], "energy_above_that_mixture_meV_per_atom": 3}, "measured": ["Measured at an unlisted temperature: a = 8.505 Å, b = 10.022 Å, c = 7.505 Å and β = 95.31° (Alici et al., Zeitschrift für anorganische und allgemeine Chemie, 1992; COD 9009800). The relaxed volume is 0.1% smaller. In the measured cell, the relaxed fractional coordinates put every atom but H within 0.05 Å of its measured place, and every H within 0.39 Å. A measured place of H is often rough, above all where it was found with X-rays, which hardly see H and put it too near the atom that it is bonded to.", "Measured: density 4.267 g/cm³ (brüggenite, calculated from X-ray cell).", "Measured: density 4.25 g/cm³.", "Measured: formation enthalpy -309.1 kcal/mol for Ca(IO3)2(H2O)1 (298 K).", "Measured: formation enthalpy -309.1 kcal/mol for Ca(IO3)2(H2O)1, or -1.117 eV/atom (298 K).", "Measured: volume 13.27 Å³/atom (diffraction)."], "notes_on_the_results": {"notes": ["DFT reaches this structure both by itself and after a learned potential has taken the relaxation's first steps. No distortion of lower symmetry was looked for, except any that an order of spins or orbitals brings, so the crystal may be unstable against one.", "Through its 8 O, Ca shares an edge with 1 Ca, and corners with 7 I. Through its 3 O, I1 shares corners with 4 Ca. Through its 3 O, I2 shares corners with 3 Ca.", "The relaxed crystal is itself among the listed phases, one from the Materials Project, and the Materials Project or the COD lists a sample in its space group.", "No moments survive from a start with parallel spins.", "The band gap is indirect, from a point near k = (0, 0, 0.25) to a point near k = (0.24, 0, −0.11). At their nearest, the two edges' k-points lie 0.22 Å⁻¹ apart. The least direct gap lies at Γ. Here k is in the reciprocal axes of the conventional cell."]}, "run_times": {"relaxation_and_ground_state": ["The learned potential PET-MAD, first guess at the structure, which DFT may not use (48 atoms): 15 s on 4 vCPUs (Intel Xeon).", "Our DFT code, r²SCAN single point, 2 runs (48 atoms, 16 k-points, spin-polarised): 36 to 39 s each on 4 vCPUs (Intel Xeon 6975P-C).", "Our DFT code, r²SCAN single point (48 atoms, 60 k-points): 3 s on one H100 GPU.", "Our DFT code, r²SCAN relaxation, 2 runs (48 atoms, 8 steps): 37 s (12 k-points) and 42 s (16 k-points) on 4 vCPUs (Intel Xeon 6975P-C).", "Our DFT code, r²SCAN single point with band energies, 3 runs (48 atoms, 16 k-points): from 14 s (bands at 10 k-points) to 37 s (bands at 69 k-points) on 16 vCPUs (AMD EPYC), summing to 70 s.", "Our DFT code, r²SCAN single point (48 atoms, 12 k-points): 22 s on 4 vCPUs (AMD EPYC).", "Our DFT code, r²SCAN+SOC single point with band energies (48 atoms, 12 k-points, bands at 13 k-points): 44 s on 16 vCPUs (AMD EPYC).", "Together these used 43 vCPU-minutes and 3 s of an H100."]}}